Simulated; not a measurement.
{"formula": "BaTb2PdO5", "space_group": "P4/mbm", "property": "band gap under pressure", "method": {"name": "r²SCAN, from cells of slightly less and more volume with the shape and atoms relaxed, at 0 K", "program": "our DFT code", "known_error": "In our tests of r²SCAN on nine mostly stiff crystals without moments, the gap's dE/d ln V was on average 1.0 eV from the measured one and its dE/dP 7 meV per GPa, though a soft crystal's error per GPa can be many times that; none of those tests used our PAW files with 4f in the core."}, "notes": ["With 4f held in the core, the band edges are those of the other electrons, and the real crystal may have a 4f level between them.", "The remaining notes are on the crystal's structure and ground state.", "Tb is calculated as trivalent, with its 4f electrons held in the core, so their moment and levels are left out. Its PAW file is pslibrary's, regenerated with an added f projector that was set by agreement with VASP.", "Tb's filled 4f level can really lie above the anions' bands, and narrow the gap greatly.", "The gap in r²SCAN is usually too narrow, unless a real 4f level lies inside it."], "values": {"gap_slope_with_pressure_meV_per_GPa": 20.3, "gap_slope_with_log_volume_eV": -3.0, "least_direct_gap_slope_with_log_volume_eV": -3.2, "hydrostatic_bulk_modulus_GPa": 148}, "structure": {"cell": {"a": 6.547, "c": 5.864}, "sites": [["Ba", "2a", 0, 0, 0], ["Tb", "4h", 0.1729, 0.6729, 0.5], ["Pd", "2d", 0, 0.5, 0], ["O", "2b", 0, 0, 0.5], ["O", "8k", 0.3592, 0.8592, 0.2577]], "relaxed_in": "r²SCAN", "starting_structure": "a measured one from the Crystallography Open Database"}, "ground_state": {"method": "r²SCAN", "program": "our DFT code", "energy_above_hull_meV_per_atom": 0, "band_gap_eV": 2.55, "magnetic_order_without_4f_moments": "none"}, "notes_on_the_results": {"notes": ["With 2% less and more volume (steps of 0.02 in ln V), and the shape and atoms relaxed, the pressure changes by +3.08 and −2.83 GPa, which is a bulk modulus of 148 GPa. Each 1% of volume changes a by 0.36% and c by 0.28%.", "The r²SCAN gap changes by +59 meV when squeezed and by −61 meV when stretched, so dE/d ln V is −3.00 eV and dE/dP is 20.3 meV per GPa.", "The least direct gap changes by +63 meV when squeezed and by −65 meV when stretched, so its dE/d ln V is −3.20 eV and its dE/dP is 21.6 meV per GPa."]}, "run_times": {"this_property": ["Our DFT code, r²SCAN relaxation in a fixed cell, 5 runs (18 atoms, 144 k-points): from 9 s (1 step) to 15 s (4 steps) on 16 vCPUs (AMD EPYC), summing to 62 s.", "Our DFT code, r²SCAN single point with band energies, 3 runs (18 atoms, 36 k-points, bands at 55 k-points): 12 to 21 s each on 16 vCPUs (AMD EPYC), summing to 45 s.", "Together these used 29 vCPU-minutes."]}}